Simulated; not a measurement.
{"property": "formation energy and charge levels of a defect in a 2D semiconductor or insulator", "host": "monolayer WSe₂ (2H)", "formula": "WSe2", "defect": "Si on a site of Se beside a vacancy on a site of Se in the same plane of atoms", "symbol": "Si_Se–v_Se", "series": ["Atoms on a site of Se, beside a vacancy on a site of Se in the same plane of atoms, in monolayer WSe₂, with what is put in changing", "Monolayers with Si on the site of an anion beside a vacancy on the site of an anion in the same plane of atoms, with the host changing"], "method": "Plane-wave PAW DFT in our DFT code, on a free-standing monolayer that repeats only in its plane, with no symmetry and no vibrations. r²SCAN+rVV10 made 79 rough relaxations in a cell of 48 sites at one k-point, from different sites, remade bonds, random moves and net spins, and from the lowest neutral shapes among 120 relaxations in a learned potential. The search had no starts from the learned potential PET-MAD. In 3,051 other cases its starts gave a neutral form over 0.1 eV (4% of a typical gap) below the other first starts' in 1.0%, and such a form of another defect in 2.4%. That test covered only neutral states. r²SCAN+rVV10 relaxed the lowest few at each charge in the main cell of 108 sites at Γ, and HSE06, which has no dispersion here, relaxed the lowest few of those, and each charge's shape at the next. r²SCAN+rVV10 also tried HSE06's lowest. rev-vdW-DF2 relaxed only r²SCAN+rVV10's lowest, or failing that HSE06's. Each of these three functionals has its own lattice, which is held. Forces were brought under 0.025 eV/Å. The charges from −2 to +2 were tried. The screened hybrid is a single point on HSE06's structure. It is r²SCAN with a share of exact exchange that follows the sheet's calculated screening, from 6% at short range to 100% at long range. Spin–orbit coupling is only in the values that name it, which are single points with any moment along the normal. Each listed charge's lowest state in the main cell was tested by our DFT code's search for lower electronic states. A charged cell is corrected to a lone defect by our own form of the dielectric-slab correction (after Komsa and others, Phys. Rev. X 4, 031044), with r²SCAN+rVV10's static polarisabilities and the far atoms' potentials.", "lab_check_and_known_error": "This kind missed its lab check for levels, sites and ionisation energies, and passed it for the type of doping. The levels were measured by tunnelling in Mo and W dichalcogenides on substrates, while these sheets are free, and are themselves uncertain by 0.1 to 0.35 eV. With spin–orbit shifts added, HSE06's one-electron levels missed 21 measured depths by 0.30 eV on average (14% of the gap, against a mark of 10%), mostly by being shallower, and ordered 87% of clearly different pairs rightly. Its charge transition levels missed 12 by 0.29 eV (15%), the screened hybrid's by 0.27 (14%), and both ordered only 55% rightly. HSE06 had the measured type of doping in 24 of 26 cases, and the site, shape or spin in 10 of 14, some of them measured on thicker crystals, and two hosts' ionisation energies missed by 3% on average. Before doubtful measurements were set aside those were 25 of 29, 10 of 15 and, for three hosts, 6%. No formation energy was checked against a measurement. In r²SCAN+rVV10, and mostly in Mo and W dichalcogenides, a cell about twice as large moved formation energies and levels by 0.02 eV on average (under 1% of the mean energy or gap), though a shallow carrier's can move by 0.2. In that functional VASP repeated 49 formation energies to 0.02 eV on average (0.7% of their mean size), and 99 levels to under 0.01 eV (0.3% of the gap). In 59 cases from across this kind, a search with three times the starts found an HSE06 state that was over 0.1 eV lower (4% of a typical gap) at 10 of 195 charges, by up to 0.85 eV, though at none in a Mo or W dichalcogenide.", "definitions": "A defect counts as named while its guests stay near their sites and no other atom leaves its own by most of a bond. Other defects of the same atoms, such as swaps, weren't searched in full. Charge transition levels are thermodynamic, between the lowest shapes and spins found at each charge, and include the weakly screened energy of charging a sheet in vacuum. Of the band gaps, only the screened hybrid's and G₀W₀'s have that energy too, so a level just beyond another method's edge (a negative depth) can be inside a free sheet's gap. The screened hybrid's depths can be a few tenths of an eV too large, as its gap is mostly wider than G₀W₀'s and lacks spin–orbit coupling. A substrate or a dielectric would narrow the gap, and make donors and acceptors shallower. A carrier spreads over the cell if its mean weight on the outer half of the atoms is over 60% of that on all. A charge that is only such a carrier isn't counted, and a method that doesn't hold a charge has no value for its levels. A defect that is positive at mid-gap acts as a donor, and one that is negative as an acceptor, while a neutral one may still be a deep trap. There two charges are given where a level lies within 0.1 eV, and a neutral defect's spread carrier counts as given up. The screening length is 2π times the in-plane polarisability. One-electron levels are Kohn–Sham eigenvalues above that method's valence band, aligned by the far atoms with no charge correction. They're among the ten bands on either side of the last filled one, less those that spread over the cell. Without spin or spin–orbit coupling each holds two electrons. HSE06's solid reservoirs have r²SCAN+rVV10's cells, which are scaled to its own minimum unless they hold layers, chains or molecules. In a limit that is rich in one of the host's elements, the monolayer sets the other's, and no further compound is considered. A method in which the monolayer is unstable against its elements has no such limits. Heights count from the bent sheet, and nearest atoms are in Å from the defect's middle, with z along the normal. Moments are Hirshfeld's. A small v is a vacancy.", "notes": ["At the charge +2, HSE06 didn't hold a further hole at the defect.", "In the screened hybrid the charge +1 is stable over less than 0.15 eV, which is within the method's error."], "host_values": {"lattice_constants_Å": {"HSE06": [3.287], "r²SCAN+rVV10": [3.299], "rev-vdW-DF2": [3.304]}, "bonds_in_HSE06_Å": {"W–Se": [2.52]}, "band_gap_eV": {"HSE06": 2.08, "screened hybrid": 2.58, "r²SCAN+rVV10": 1.7, "rev-vdW-DF2": 1.6, "r²SCAN+rVV10 with spin–orbit coupling": 1.41, "G₀W₀ from r²SCAN, on HSE06's structure": 2.35}, "valence_band_from_the_vacuum_eV": {"HSE06": -5.47, "screened hybrid": -5.77, "r²SCAN+rVV10": -5.34, "rev-vdW-DF2": -5.31, "r²SCAN+rVV10 with spin–orbit coupling": -5.09}, "static_screening_length_in_r²SCAN+rVV10_Å": 44.1, "formation_energy_eV_per_formula_unit": {"HSE06": -1.94, "r²SCAN+rVV10": -1.62, "rev-vdW-DF2": -1.48}}, "formation_energy_when_neutral_eV": {"from diamond-structure Si and solid Se (P3_121)": {"HSE06": 6.05, "r²SCAN+rVV10": 6.01, "rev-vdW-DF2": 5.53}, "on the two limits": "They are lower bounds, since a guest's own compounds with the host's elements may form first, which can raise them by several eV.", "W-rich, with Si from diamond-structure Si": {"HSE06": 4.11, "r²SCAN+rVV10": 4.38, "rev-vdW-DF2": 4.05}, "Se-rich, with Si from diamond-structure Si": {"HSE06": 6.05, "r²SCAN+rVV10": 6.01, "rev-vdW-DF2": 5.53}}, "energy_to_part_it_into_its_two_neutral_defects_eV": {"HSE06": 0.03, "r²SCAN+rVV10": 0.05, "rev-vdW-DF2": 0.06}, "charge_with_the_Fermi_level_at_mid_gap": {"HSE06": "0 or -1", "screened hybrid": "0 or -1", "r²SCAN+rVV10": "0 or -1", "rev-vdW-DF2": "0 or -1"}, "charges_stable_within_the_gap": {"HSE06": [0, -1], "screened hybrid": [1, 0, -1]}, "charge_transition_levels": [{"transition": "(+1/0)", "caution": "Some of these results are doubtful; see the notes after them.", "from_the_vacuum_eV": {"HSE06": -5.68, "screened hybrid": -5.67}, "above_the_valence_band_eV": {"HSE06": -0.21, "screened hybrid": 0.09}, "below_the_conduction_band_eV": {"HSE06": 2.28, "screened hybrid": 2.48}, "notes_on_the_results": {"caution": ["The defect overlaps its images, so this value depends on the cell's size."]}}, {"transition": "(0/-1)", "from_the_vacuum_eV": {"HSE06": -4.46, "screened hybrid": -4.53, "r²SCAN+rVV10": -4.51, "rev-vdW-DF2": -4.46, "r²SCAN+rVV10 with spin–orbit coupling": -4.5}, "above_the_valence_band_eV": {"HSE06": 1.02, "screened hybrid": 1.23, "r²SCAN+rVV10": 0.83, "rev-vdW-DF2": 0.85, "r²SCAN+rVV10 with spin–orbit coupling": 0.59}, "below_the_conduction_band_eV": {"HSE06": 1.06, "screened hybrid": 1.34, "r²SCAN+rVV10": 0.87, "rev-vdW-DF2": 0.75, "r²SCAN+rVV10 with spin–orbit coupling": 0.82}}, {"transition": "(-1/-2)", "from_the_vacuum_eV": {"HSE06": -3.16, "screened hybrid": -3.18, "r²SCAN+rVV10": -3.22, "rev-vdW-DF2": -3.37, "r²SCAN+rVV10 with spin–orbit coupling": -3.22}, "above_the_valence_band_eV": {"HSE06": 2.32, "screened hybrid": 2.59, "r²SCAN+rVV10": 2.12, "rev-vdW-DF2": 1.94, "r²SCAN+rVV10 with spin–orbit coupling": 1.87}, "below_the_conduction_band_eV": {"HSE06": -0.24, "screened hybrid": -0.01, "r²SCAN+rVV10": -0.42, "rev-vdW-DF2": -0.34, "r²SCAN+rVV10 with spin–orbit coupling": -0.45}}], "agreement_of_the_methods": "HSE06, r²SCAN+rVV10 and rev-vdW-DF2 agree on the sign of the formation energy from the elements, and span 0.52 eV, or 9% of the largest. HSE06, screened hybrid, r²SCAN+rVV10 and rev-vdW-DF2 agree on its charge at mid-gap, though a level lies close to there. From the vacuum, the 2 functionals' (+1/0) levels span 0.01 eV, or 0% of HSE06's gap. From the vacuum, the 4 functionals' (0/-1) levels span 0.07 eV, or 3% of HSE06's gap. From the vacuum, the 4 functionals' (-1/-2) levels span 0.21 eV, or 10% of HSE06's gap.", "states": [{"charge": 1, "method": "HSE06", "net_spin_μB": 1, "structure": "One Si lies 0.51 Å inwards and 0.10 Å sideways from a site of Se, with 3 W at 2.40 (×2) and 2.41 Å and 1 Se at 2.70 Å. A site of Se is empty, and around it W–W is 2.93, 3.00 and 3.07 Å, against 3.29 Å in the perfect sheet. The two sites are 3.28 Å apart, in one plane of atoms. Of the host's atoms, these have drawn together: W–W from 3.29 to 2.93 Å.", "largest_moments_μB": ["W 0.12", "W 0.07", "W 0.07", "W 0.06", "W 0.06"], "Bader_charges_e": ["Si +0.30"], "one_electron_levels_in_the_gap_eV": {"HSE06": ["1.34: up, empty, 40% on W, 36% on Si, 24% on Se", "1.57: up, empty, 68% on W, 30% on Se", "1.92 (×2): up, empty, 73% on W, 24% on Se", "0.21: down, empty, 69% on W, 28% on Se", "1.36: down, empty, 41% on W, 35% on Si, 24% on Se", "1.59: down, empty, 68% on W, 30% on Se", "1.92: down, empty, 68% on W, 27% on Se, 5% on Si"]}, "charge_correction_eV": 0.72, "nearest_atoms": ["Si 0.78 -1.40 1.09", "W 0.86 -3.51 -0.04", "W 2.59 -0.39 -0.11", "W -0.90 -0.22 -0.16", "W 0.72 2.30 -0.16", "W -2.35 2.33 -0.19", "Se 0.83 -1.45 -1.61", "Se -2.35 -1.30 1.60", "Se 2.36 1.43 1.58", "Se 0.79 4.15 1.56", "Se -3.95 1.43 1.56", "Se -2.38 4.16 1.55", "Se 4.11 -1.43 1.62", "Se -0.80 -4.28 1.67", "Se 2.53 -4.30 1.66", "Se -0.81 1.48 -1.98", "W -2.39 -3.30 -0.02"]}, {"charge": 0, "method": "HSE06", "net_spin_μB": 0, "structure": "One Si lies 0.50 Å inwards and 0.11 Å sideways from a site of Se, with 3 W at 2.39 Å and 1 Se at 2.72 Å. A site of Se is empty, and around it W–W is 2.94, 3.02 and 3.08 Å, against 3.29 Å in the perfect sheet. The two sites are 3.29 Å apart, in one plane of atoms.", "Bader_charges_e": ["Si +0.33"], "one_electron_levels_in_the_gap_eV": {"HSE06": ["1.36: empty, 40% on W, 36% on Si, 25% on Se", "1.62: empty, 68% on W, 30% on Se", "1.95: empty, 66% on W, 28% on Se, 6% on Si"], "r²SCAN+rVV10 with spin–orbit coupling": ["0.72 (×2): empty", "0.99 (×2): empty", "1.31 (×2): empty"]}, "nearest_atoms": ["Si 0.78 -1.39 1.10", "W 2.59 -0.43 -0.12", "W -0.90 -0.25 -0.17", "W 0.86 -3.50 -0.05", "W 0.73 2.30 -0.17", "W -2.35 2.31 -0.19", "Se 0.83 -1.46 -1.63", "Se -2.35 -1.32 1.59", "Se 2.36 1.40 1.57", "Se 0.79 4.14 1.56", "Se -3.95 1.42 1.56", "Se -2.38 4.14 1.56", "Se 4.11 -1.44 1.62", "Se -0.79 -4.28 1.66", "Se 2.52 -4.31 1.65", "Se -0.80 1.47 -1.97", "W -2.39 -3.30 -0.02"], "next_states_found": [{"higher_by_eV": {"HSE06": 0.33}, "net_spin_μB": 2, "structure": "One Si lies 0.13 Å inwards and 0.18 Å sideways from a site of Se, with 3 W at 2.48 (×2) and 2.54 Å. A site of Se is empty, and around it W–W is 2.99, 3.02 and 3.04 Å, against 3.29 Å in the perfect sheet. The two sites are 3.29 Å apart, in one plane of atoms."}]}, {"charge": -1, "method": "HSE06", "net_spin_μB": 1, "structure": "One Si lies 0.17 Å inwards and 0.13 Å sideways from a site of Se, with 3 W at 2.46 (×2) and 2.48 Å. A site of Se is empty, and around it W–W is 3.03 and 3.05 (×2) Å, against 3.29 Å in the perfect sheet. The two sites are 3.28 Å apart, in one plane of atoms.", "largest_moments_μB": ["Si 0.56", "W 0.09", "W 0.06"], "Bader_charges_e": ["Si +0.12"], "one_electron_levels_in_the_gap_eV": {"HSE06": ["0.02: up, filled, 61% on W, 25% on Se, 13% on Si", "0.28: up, filled, 50% on W, 25% on Se, 25% on Si", "1.88: up, empty, 69% on W, 29% on Se", "1.96: up, empty, 65% on W, 32% on Se", "0.15: down, filled, 65% on W, 27% on Se, 8% on Si", "1.61: down, empty, 46% on W, 28% on Si, 25% on Se", "1.91: down, empty, 69% on W, 30% on Se"], "r²SCAN+rVV10 with spin–orbit coupling": ["0.15: filled", "1.01: empty", "1.19: empty", "1.28: empty", "1.39: empty"]}, "charge_correction_eV": 0.75, "nearest_atoms": ["Si 0.78 -1.37 1.40", "W 2.48 -0.49 -0.13", "W -0.80 -0.36 -0.19", "W 0.85 -3.38 -0.07", "W -2.31 2.27 -0.17", "W 0.74 2.27 -0.17", "Se -2.33 -1.36 1.57", "Se 2.35 1.35 1.56", "Se -3.93 1.38 1.56", "Se 0.80 4.11 1.56", "Se 0.83 -1.47 -1.76", "Se -2.37 4.11 1.56", "Se 4.07 -1.45 1.59", "Se -0.77 -4.27 1.63", "Se 2.49 -4.28 1.62", "Se -0.78 1.41 -1.95"]}, {"charge": -2, "method": "HSE06", "net_spin_μB": 0, "structure": "One Si lies 0.15 Å sideways from a site of Se, with 3 W at 2.50, 2.52 and 2.57 Å. A site of Se is empty, and around it W–W is 3.03, 3.07 and 3.11 Å, against 3.29 Å in the perfect sheet. The two sites are 3.29 Å apart, in one plane of atoms.", "Bader_charges_e": ["Si +0.02"], "one_electron_levels_in_the_gap_eV": {"HSE06": ["0.37 (×2): filled, 56% on W, 27% on Se, 16% on Si", "0.87: filled, 40% on Si, 38% on W, 22% on Se", "2.05: empty, 67% on W, 29% on Se"], "r²SCAN+rVV10 with spin–orbit coupling": ["0.14 (×2): filled", "0.24 (×2): filled", "0.61 (×2): filled", "1.36 (×2): empty"]}, "charge_correction_eV": 3.06, "nearest_atoms": ["Si 0.78 -1.36 1.57", "W -0.75 -0.45 -0.18", "W 2.43 -0.52 -0.13", "W -2.29 2.26 -0.15", "W 0.85 -3.33 -0.08", "W 0.74 2.24 -0.16", "Se -2.32 -1.39 1.55", "Se 2.36 1.33 1.56", "Se -3.92 1.36 1.57", "Se 0.80 4.09 1.56", "Se -2.35 4.10 1.58", "Se 4.05 -1.45 1.58", "Se 2.46 -4.27 1.61", "Se -0.75 -4.27 1.62", "Se 0.83 -1.48 -1.81", "Se -0.78 1.36 -1.93"], "next_states_found": [{"higher_by_eV": {"HSE06": 0.24}, "net_spin_μB": 2, "structure": "One Si lies 0.17 Å inwards and 0.15 Å sideways from a site of Se, with 3 W at 2.46 (×2) and 2.50 Å. A site of Se is empty, and around it W–W is 3.01 (×2) and 3.22 Å, against 3.29 Å in the perfect sheet. The two sites are 3.29 Å apart, in one plane of atoms."}]}], "lowest_neutral_shapes_of_the_search": [{"method": "r²SCAN+rVV10, roughly, in the small cell", "above_the_lowest_eV": 0.0, "net_spin_μB": 0, "structure": "One Si lies 0.49 Å inwards and 0.11 Å sideways from a site of Se, with 3 W at 2.40 Å and 1 Se at 2.71 Å. A site of Se is empty, and around it W–W is 2.93, 3.03 and 3.09 Å, against 3.30 Å in the perfect sheet. The two sites are 3.29 Å apart, in one plane of atoms. Of the host's atoms, these have drawn together: W–W from 3.30 to 2.93 Å."}, {"method": "r²SCAN+rVV10, roughly, in the small cell", "above_the_lowest_eV": 0.3, "net_spin_μB": 2, "structure": "One Si lies 0.12 Å inwards and 0.14 Å sideways from a site of Se, with 3 W at 2.47, 2.50 and 2.52 Å. A site of Se is empty, and around it W–W is 2.98, 3.02 and 3.04 Å, against 3.30 Å in the perfect sheet. The two sites are 3.30 Å apart, in one plane of atoms."}, {"method": "r²SCAN+rVV10, roughly, in the small cell", "above_the_lowest_eV": 1.39, "net_spin_μB": 0, "structure": "One Se lies 0.23 Å beyond the sheet's outer plane of atoms, bridging two atoms, with 1 Si at 2.35 Å and 3 W at 2.49 and 2.73 (×2) Å. One Si lies 0.25 Å outwards and 0.10 Å sideways from a site of Se, with 1 Se at 2.35 Å and 3 W at 2.55 and 2.77 (×2) Å. A site of Se is empty, and around it W–W is 3.04, 3.11 and 3.25 Å, against 3.30 Å in the perfect sheet. A site of Se is empty, and around it W–W is 3.03, 3.11 and 3.24 Å, against 3.30 Å in the perfect sheet."}], "run_times": ["r²SCAN+rVV10 single point in our DFT code (48 atoms): 18 s on 4 vCPUs (AMD EPYC).", "r²SCAN+rVV10 rough relaxations of the search, up to eight in turn, in our DFT code, 19 runs (47 atoms): 76 to 1,414 s each on 4 vCPUs (AMD EPYC 9755).", "relaxations with a learned potential, and not DFT (47 atoms): 3 s on one shared H100.", "r²SCAN+rVV10 single point in our DFT code, 5 runs (107 to 108 atoms): 36 to 171 s each on 16 vCPUs (AMD EPYC, AMD EPYC 9755).", "r²SCAN+rVV10 relaxation in our DFT code, 10 runs (107 atoms): 107 to 372 s each on 16 vCPUs (AMD EPYC 9755, Intel Xeon 6975P-C).", "HSE06 single point in our DFT code (108 atoms): 14 s on one H200.", "HSE06 relaxation in our DFT code, 10 runs (107 atoms): 14 to 27 s each on one H100.", "HSE06 search for a lower electronic state in our DFT code, 4 runs (107 atoms): 38 to 60 s each on one H100.", "screened hybrid single point in our DFT code (108 atoms): 24 s on one H100.", "screened hybrid single point with a search for a lower electronic state in our DFT code, 4 runs (107 atoms): 48 to 118 s each on one H100.", "rev-vdW-DF2 single point in our DFT code (108 atoms): 27 s on 16 vCPUs (AMD EPYC).", "rev-vdW-DF2 relaxation with a search for a lower electronic state in our DFT code, 4 runs (107 atoms): 98 to 372 s each on 16 vCPUs (AMD EPYC 9755, Intel Xeon 6975P-C).", "r²SCAN+rVV10 search for a lower electronic state in our DFT code, 3 runs (107 atoms): 412 to 728 s each on 16 vCPUs (AMD EPYC 9755).", "r²SCAN+rVV10 spin–orbit single point in our DFT code (108 atoms): 14 s on one H100.", "r²SCAN+rVV10 spin–orbit single point with a search for a lower electronic state in our DFT code, 3 runs (107 atoms): 20 to 35 s each on one H100."]}